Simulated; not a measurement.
{"formula": "CoInGa2", "space_group": "Cmcm", "property": "electric field gradients and quadrupole couplings", "method": {"name": "r²SCAN", "program": "dft", "known_error": "In our tests on 74 crystals, 83 quadrupole couplings of various elements lay typically 10% from the measured ones, and within 25% four times in five, though small ones can be far off."}, "notes": ["The gradients are for atoms at rest. Vzz is the tensor's principal value of largest size. A coupling is the size of eQVzz/h, for the isotope's tabulated quadrupole moment Q (Stone, IAEA, INDC(NDS)-0833, 2021).", "Spin–orbit coupling is left out, which can move the gradients at and beside In. In our tests it moved some heavy elements' by next to nothing, and Bi's in Bi₂Se₃ by over half.", "The remaining notes are on the crystal's structure and ground state.", "r²SCAN puts the magnetic metals Cr, Fe and Co too low in energy beside many of their compounds, so one that has been made can seem unstable, most of all where that element is among its competing phases."], "caution": "Some of these results are doubtful; see the notes after them.", "values": {"sites": {"Co": {"Vzz_1e21_V_per_m2": -2.86, "asymmetry": 0.11, "isotope": "59Co", "quadrupole_coupling_size_MHz": 29.1, "highest_NQR_line_MHz": 6.22}, "In": {"Vzz_1e21_V_per_m2": -19.0, "asymmetry": 0.68, "isotope": "115In", "quadrupole_coupling_size_MHz": 355, "highest_NQR_line_MHz": 56.9}, "Ga": {"Vzz_1e21_V_per_m2": 5.81, "asymmetry": 0.63, "Vzz_axis": "at 70° to its shortest bond (to Co)", "isotope": "69Ga", "quadrupole_coupling_size_MHz": 24.0, "highest_NQR_line_MHz": 12.8}}}, "structure": {"cell": {"a": 3.586, "b": 9.134, "c": 7.802}, "sites": [["Co", "4c", 0, 0.2308, 0.25], ["In", "4c", 0, 0.9488, 0.25], ["Ga", "8f", 0, 0.347, 0.5484]], "relaxed_in": "r²SCAN", "starting_structure": "a calculated one from the Alexandria database"}, "ground_state": {"method": "r²SCAN", "program": "dft", "energy_above_hull_meV_per_atom": 97, "magnetic_order": "none"}, "notes_on_the_results": {"notes": ["By Löwdin's projections, Ga's p orbital along the axis of Vzz holds 0.65 electrons, and the two across it 0.75 each on average. These counts move charge from anions to cations, so they compare only between sites with like neighbours, and to about 0.03 electron. In our tests an imbalance of under 0.2 electron followed the gradient poorly.", "At Co and In, a coarser mesh of k-points may change the gradient by up to a quarter, or by 0.04 × 10²¹ V/m² where it is small."]}, "run_times": {"this_property": ["r²SCAN single point with electric field gradients, 2 runs (8 atoms): 14 s (1,512 k-points) and 33 s (3,456 k-points) on 16 vCPUs (AMD EPYC).", "r²SCAN single point (8 atoms, 800 k-points): 23 s on 4 vCPUs (AMD EPYC).", "Together these used 14 vCPU-minutes."]}}